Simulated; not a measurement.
{"material": "amorphous Pr₀.₆Sc₀.₄O₁.₅ on 4H-SiC", "family": "amorphous insulators on GaN and silicon carbide", "design": {"channel": "4H-SiC", "host": "Pr", "guest": "Sc", "share": 0.4, "nitrogen": 0}, "what": "one periodic stack of amorphous Pr₀.₆Sc₀.₄O₁.₅ and 4H-SiC(0001), with two interfaces", "formula": "Pr23Sc15C120H24O69Si120", "method": "Quenched from the melt with the learned potential PET-MAD, and partly relaxed in r²SCAN (our DFT code) with the channel's inner planes held. The barriers use this stack's line-up, HSE06 edges for the channel, and dielectric-dependent PBE0 edges for the vibrating glass. The channel is two mirrored halves, whose backs are capped with hydrogen and face each other across a gap.", "check_against_measurements": {"summary": "Barriers for holes were compared with 18 photoemission values from three groups, mostly of simple oxides on GaN. A change of insulator within one group's values was 0.63 eV off, against 1.03 eV for predicting no change, but among the metal oxides alone it was hardly better than predicting no change. Barriers for electrons failed the same check (1.6 eV off, no better than no change), and oxynitrides, the interface's own dipole and the other properties are unchecked.", "properties": {"barrier for holes": {"bar": "missed, with an error in a change of 0.63 eV, where 0.5 was allowed and predicting no change gives 1.03", "least_change_taken_as_resolved": "0.65 eV"}}, "failed": {"barrier for electrons": "an error in a change of 1.63 eV, against a bar of 0.50 and 1.60 for predicting no change"}}, "known_limit": "Against 12 measured cases on GaN and SiC, ten of this method's conduction edges were within about 0.8 eV, as often high as low. MgO's was about 3 eV too low, and that of an oxide of Al and Ti 1.5 eV too high. So a change in the barrier for electrons between insulators was no better than predicting none. Where our DFT code holds a lanthanide's 4f shell in the core, it uses pslibrary's PAW files with an added f projector. That projector was set by agreement with VASP, so a repeat in VASP isn't wholly independent.", "caveats": ["The learned potential treated Pr as La. DFT has Pr with its 4f shell in the core, so the edges leave out any 4f levels.", "By our own rule, a cell is partly crystallised if its cations' strongest Bragg peak is over half a perfect crystal's. Glassy ones have 0.15 to 0.4 of it, and some lie between.", "The hybrid's gaps of these glasses can miss those of real films by about 2 eV either way. Silica's is 9.9 eV against a measured 8.9 (Afanas'ev and Stesmans, 2000), and MgO's barriers on GaN are 2.3 eV for holes and 0.1 for electrons, against a measured 1.2 and 2.8 (Supardan and colleagues, 2019)."], "quench_ps": 13.8, "partly_crystallised": false, "strongest_bragg_peak_of_the_cations": 0.287, "barriers_ev": {"electrons": 0.192, "holes": 2.058}, "r2scan_gap_at_one_k_point_ev": 1.054, "largest_force_left_ev_angstrom": 0.554, "structure_from_learned_potential": {"lattice_angstrom": [[9.228, 5.328, 0.0], [-9.228, 5.328, 0.0], [0.0, 0.0, 47.633]], "sites_fractional": [["Si", 0.0001, 0.5035, 0.5763], ["Si", 0.1647, 0.8332, 0.576], ["Si", 0.0011, 0.9996, 0.5751], ["Si", 0.1681, 0.3342, 0.5761], ["Si", 0.3307, 0.6669, 0.576], ["Si", 0.3325, 0.1668, 0.5695], ["Si", 0.4991, 0.5035, 0.5755], ["Si", 0.6662, 0.8361, 0.5764], ["Si", 0.5015, 0.0033, 0.5759], ["Si", 0.6646, 0.3334, 0.5764], ["Si", 0.8296, 0.6686, 0.5749], ["Si", 0.8322, 0.1705, 0.5772], ["C", 0.1654, 0.6678, 0.5621], ["C", 0.3319, 0.9991, 0.5618], ["C", 0.1659, 0.1685, 0.5614], ["C", 0.332, 0.5007, 0.5622], ["C", 0.4985, 0.8341, 0.5627], ["C", 0.5003, 0.336, 0.5619], ["C", 0.6644, 0.6687, 0.5617], ["C", 0.834, 0.0034, 0.563], ["C", 0.6671, 0.1692, 0.5623], ["C", 0.8319, 0.5006, 0.5628], ["C", 0.9994, 0.8332, 0.5617], ["C", 0.0011, 0.3358, 0.5632], ["Si", 0.1662, 0.6666, 0.5227], ["Si", 0.333, 0.9992, 0.522], ["Si", 0.1661, 0.1671, 0.5218], ["Si", 0.3329, 0.5004, 0.5227], ["Si", 0.4999, 0.8333, 0.523], ["Si", 0.5006, 0.3341, 0.522], ["Si", 0.6662, 0.6674, 0.5226], ["Si", 0.833, 0.0006, 0.5231], ["Si", 0.6673, 0.167, 0.5229], ["Si", 0.8333, 0.4998, 0.523], ["Si", 0.9996, 0.8328, 0.5225], ["Si", 0.0001, 0.3339, 0.5232], ["C", 0.1667, 0.5, 0.5094], ["C", 0.3333, 0.8333, 0.5094], ["C", 0.1667, 1.0, 0.5094], ["C", 0.3333, 0.3333, 0.5094], ["C", 0.5, 0.6667, 0.5094], ["C", 0.5, 0.1667, 0.5094], ["C", 0.6667, 0.5, 0.5094], ["C", 0.8333, 0.8333, 0.5094], ["C", 0.6667, 1.0, 0.5094], ["C", 0.8333, 0.3333, 0.5094], ["C", 0.0, 0.6667, 0.5094], ["C", 0.0, 0.1667, 0.5094], ["Si", 0.1667, 0.5, 0.4696], ["Si", 0.3333, 0.8333, 0.4696], ["Si", 0.1667, 1.0, 0.4696], ["Si", 0.3333, 0.3333, 0.4696], ["Si", 0.5, 0.6667, 0.4696], ["Si", 0.5, 0.1667, 0.4696], ["Si", 0.6667, 0.5, 0.4696], ["Si", 0.8333, 0.8333, 0.4696], ["Si", 0.6667, 1.0, 0.4696], ["Si", 0.8333, 0.3333, 0.4696], ["Si", 0.0, 0.6667, 0.4696], ["Si", 0.0, 0.1667, 0.4696], ["C", 0.1667, 0.6667, 0.4564], ["C", 0.3333, 0.0, 0.4564], ["C", 0.1667, 0.1667, 0.4564], ["C", 0.3333, 0.5, 0.4564], ["C", 0.5, 0.8333, 0.4564], ["C", 0.5, 0.3333, 0.4564], ["C", 0.6667, 0.6667, 0.4564], ["C", 0.8333, 0.0, 0.4564], ["C", 0.6667, 0.1667, 0.4564], ["C", 0.8333, 0.5, 0.4564], ["C", 0.0, 0.8333, 0.4564], ["C", 0.0, 0.3333, 0.4564], ["Si", 0.1667, 0.6667, 0.4167], ["Si", 0.3333, 0.0, 0.4167], ["Si", 0.1667, 0.1667, 0.4167], ["Si", 0.3333, 0.5, 0.4167], ["Si", 0.5, 0.8333, 0.4167], ["Si", 0.5, 0.3333, 0.4167], ["Si", 0.6667, 0.6667, 0.4167], ["Si", 0.8333, 0.0, 0.4167], ["Si", 0.6667, 0.1667, 0.4167], ["Si", 0.8333, 0.5, 0.4167], ["Si", 0.0, 0.8333, 0.4167], ["Si", 0.0, 0.3333, 0.4167], ["C", 1.0, 0.5, 0.4036], ["C", 0.1667, 0.8333, 0.4036], ["C", 0.0, 0.0, 0.4036], ["C", 0.1667, 0.3333, 0.4036], ["C", 0.3333, 0.6667, 0.4036], ["C", 0.3333, 0.1667, 0.4036], ["C", 0.5, 0.5, 0.4036], ["C", 0.6667, 0.8333, 0.4036], ["C", 0.5, 1.0, 0.4036], ["C", 0.6667, 0.3333, 0.4036], ["C", 0.8333, 0.6667, 0.4036], ["C", 0.8333, 0.1667, 0.4036], ["Si", 1.0, 0.5, 0.3639], ["Si", 0.1667, 0.8333, 0.3639], ["Si", 0.0, 0.0, 0.3639], ["Si", 0.1667, 0.3333, 0.3639], ["Si", 0.3333, 0.6667, 0.3639], ["Si", 0.3333, 0.1667, 0.3639], ["Si", 0.5, 0.5, 0.3639], ["Si", 0.6667, 0.8333, 0.3639], ["Si", 0.5, 1.0, 0.3639], ["Si", 0.6667, 0.3333, 0.3639], ["Si", 0.8333, 0.6667, 0.3639], ["Si", 0.8333, 0.1667, 0.3639], ["C", 0.1667, 0.6667, 0.3506], ["C", 0.3333, 0.0, 0.3506], ["C", 0.1667, 0.1667, 0.3506], ["C", 0.3333, 0.5, 0.3506], ["C", 0.5, 0.8333, 0.3506], ["C", 0.5, 0.3333, 0.3506], ["C", 0.6667, 0.6667, 0.3506], ["C", 0.8333, 0.0, 0.3506], ["C", 0.6667, 0.1667, 0.3506], ["C", 0.8333, 0.5, 0.3506], ["C", 0.0, 0.8333, 0.3506], ["C", 0.0, 0.3333, 0.3506], ["H", 0.1667, 0.6667, 0.3282], ["H", 0.3333, 0.0, 0.3282], ["H", 0.1667, 0.1667, 0.3282], ["H", 0.3333, 0.5, 0.3282], ["H", 0.5, 0.8333, 0.3282], ["H", 0.5, 0.3333, 0.3282], ["H", 0.6667, 0.6667, 0.3282], ["H", 0.8333, 0.0, 0.3282], ["H", 0.6667, 0.1667, 0.3282], ["H", 0.8333, 0.5, 0.3282], ["H", 0.0, 0.8333, 0.3282], ["H", 0.0, 0.3333, 0.3282], ["Si", 0.9997, 0.5044, 1.0], ["Si", 0.1687, 0.8342, 0.0005], ["Si", 0.9938, 0.9863, 0.0002], ["Si", 0.1662, 0.3384, 0.9989], ["Si", 0.3323, 0.6674, 0.9984], ["Si", 0.3312, 0.1667, 0.9972], ["Si", 0.4975, 0.5071, 0.0009], ["Si", 0.6683, 0.835, 0.9999], ["Si", 0.5024, 0.0006, 0.9993], ["Si", 0.674, 0.3279, 0.9996], ["Si", 0.821, 0.6551, 0.0005], ["Si", 0.8419, 0.1637, 0.0006], ["C", 0.1687, 0.6681, 0.013], ["C", 0.3352, 0.0035, 0.0123], ["C", 0.1631, 0.1648, 0.0108], ["C", 0.33, 0.501, 0.0134], ["C", 0.4988, 0.8324, 0.0124], ["C", 0.5023, 0.3346, 0.0104], ["C", 0.6645, 0.668, 0.0142], ["C", 0.8348, 0.9962, 0.014], ["C", 0.6709, 0.1627, 0.0131], ["C", 0.8317, 0.4962, 0.0138], ["C", 0.9961, 0.8236, 0.0133], ["C", 0.0014, 0.3369, 0.0129], ["Si", 0.1674, 0.6669, 0.0528], ["Si", 0.3338, 0.0011, 0.0524], ["Si", 0.1662, 0.1666, 0.0519], ["Si", 0.3324, 0.5005, 0.0529], ["Si", 0.4994, 0.833, 0.0524], ["Si", 0.5004, 0.3333, 0.0519], ["Si", 0.6665, 0.6673, 0.0533], ["Si", 0.8335, 0.9992, 0.0532], ["Si", 0.6675, 0.1659, 0.0528], ["Si", 0.8331, 0.4992, 0.0531], ["Si", 0.9992, 0.8314, 0.0529], ["Si", 0.0004, 0.3343, 0.0527], ["C", 0.1667, 0.5, 0.066], ["C", 0.3333, 0.8333, 0.066], ["C", 0.1667, 1.0, 0.066], ["C", 0.3333, 0.3333, 0.066], ["C", 0.5, 0.6667, 0.066], ["C", 0.5, 0.1667, 0.066], ["C", 0.6667, 0.5, 0.066], ["C", 0.8333, 0.8333, 0.066], ["C", 0.6667, 1.0, 0.066], ["C", 0.8333, 0.3333, 0.066], ["C", 0.0, 0.6667, 0.066], ["C", 0.0, 0.1667, 0.066], ["Si", 0.1667, 0.5, 0.1057], ["Si", 0.3333, 0.8333, 0.1057], ["Si", 0.1667, 1.0, 0.1057], ["Si", 0.3333, 0.3333, 0.1057], ["Si", 0.5, 0.6667, 0.1057], ["Si", 0.5, 0.1667, 0.1057], ["Si", 0.6667, 0.5, 0.1057], ["Si", 0.8333, 0.8333, 0.1057], ["Si", 0.6667, 1.0, 0.1057], ["Si", 0.8333, 0.3333, 0.1057], ["Si", 0.0, 0.6667, 0.1057], ["Si", 0.0, 0.1667, 0.1057], ["C", 0.1667, 0.6667, 0.119], ["C", 0.3333, 0.0, 0.119], ["C", 0.1667, 0.1667, 0.119], ["C", 0.3333, 0.5, 0.119], ["C", 0.5, 0.8333, 0.119], ["C", 0.5, 0.3333, 0.119], ["C", 0.6667, 0.6667, 0.119], ["C", 0.8333, 0.0, 0.119], ["C", 0.6667, 0.1667, 0.119], ["C", 0.8333, 0.5, 0.119], ["C", 0.0, 0.8333, 0.119], ["C", 0.0, 0.3333, 0.119], ["Si", 0.1667, 0.6667, 0.1586], ["Si", 0.3333, 0.0, 0.1586], ["Si", 0.1667, 0.1667, 0.1586], ["Si", 0.3333, 0.5, 0.1586], ["Si", 0.5, 0.8333, 0.1586], ["Si", 0.5, 0.3333, 0.1586], ["Si", 0.6667, 0.6667, 0.1586], ["Si", 0.8333, 0.0, 0.1586], ["Si", 0.6667, 0.1667, 0.1586], ["Si", 0.8333, 0.5, 0.1586], ["Si", 0.0, 0.8333, 0.1586], ["Si", 0.0, 0.3333, 0.1586], ["C", 1.0, 0.5, 0.1717], ["C", 0.1667, 0.8333, 0.1717], ["C", 0.0, 0.0, 0.1717], ["C", 0.1667, 0.3333, 0.1717], ["C", 0.3333, 0.6667, 0.1717], ["C", 0.3333, 0.1667, 0.1717], ["C", 0.5, 0.5, 0.1717], ["C", 0.6667, 0.8333, 0.1717], ["C", 0.5, 1.0, 0.1717], ["C", 0.6667, 0.3333, 0.1717], ["C", 0.8333, 0.6667, 0.1717], ["C", 0.8333, 0.1667, 0.1717], ["Si", 1.0, 0.5, 0.2114], ["Si", 0.1667, 0.8333, 0.2114], ["Si", 0.0, 0.0, 0.2114], ["Si", 0.1667, 0.3333, 0.2114], ["Si", 0.3333, 0.6667, 0.2114], ["Si", 0.3333, 0.1667, 0.2114], ["Si", 0.5, 0.5, 0.2114], ["Si", 0.6667, 0.8333, 0.2114], ["Si", 0.5, 1.0, 0.2114], ["Si", 0.6667, 0.3333, 0.2114], ["Si", 0.8333, 0.6667, 0.2114], ["Si", 0.8333, 0.1667, 0.2114], ["C", 0.1667, 0.6667, 0.2247], ["C", 0.3333, 0.0, 0.2247], ["C", 0.1667, 0.1667, 0.2247], ["C", 0.3333, 0.5, 0.2247], ["C", 0.5, 0.8333, 0.2247], ["C", 0.5, 0.3333, 0.2247], ["C", 0.6667, 0.6667, 0.2247], ["C", 0.8333, 0.0, 0.2247], ["C", 0.6667, 0.1667, 0.2247], ["C", 0.8333, 0.5, 0.2247], ["C", 0.0, 0.8333, 0.2247], ["C", 0.0, 0.3333, 0.2247], ["H", 0.1667, 0.6667, 0.2471], ["H", 0.3333, 0.0, 0.2471], ["H", 0.1667, 0.1667, 0.2471], ["H", 0.3333, 0.5, 0.2471], ["H", 0.5, 0.8333, 0.2471], ["H", 0.5, 0.3333, 0.2471], ["H", 0.6667, 0.6667, 0.2471], ["H", 0.8333, 0.0, 0.2471], ["H", 0.6667, 0.1667, 0.2471], ["H", 0.8333, 0.5, 0.2471], ["H", 0.0, 0.8333, 0.2471], ["H", 0.0, 0.3333, 0.2471], ["O", 0.5053, 0.4357, 0.6664], ["O", 0.175, 0.8413, 0.966], ["O", 0.1525, 0.6761, 0.9149], ["O", 0.1673, 0.3548, 0.9641], ["Pr", 0.373, 0.8554, 0.6443], ["Pr", 0.2025, 0.6514, 0.8684], ["O", 0.7718, 0.1426, 0.7869], ["Pr", 0.8325, 0.828, 0.7117], ["Sc", 0.0066, 0.2894, 0.8821], ["O", 0.8456, 0.6139, 0.7159], ["O", 0.8465, 0.534, 0.6581], ["Pr", 0.163, 0.5143, 0.7621], ["O", 0.4259, 0.6513, 0.8555], ["O", 0.6853, 0.2534, 0.6738], ["O", 0.5054, 0.2637, 0.7406], ["O", 0.8338, 0.1845, 0.6113], ["O", 0.0423, 0.192, 0.8424], ["O", 0.9499, 0.3332, 0.9186], ["Sc", 0.3958, 0.6598, 0.8124], ["O", 0.6527, 0.3303, 0.6104], ["Pr", 0.6247, 0.9021, 0.8658], ["O", 0.3276, 0.1733, 0.9622], ["O", 0.9877, 0.3541, 0.6597], ["Sc", 0.9862, 0.7125, 0.6364], ["O", 0.3213, 0.484, 0.7333], ["O", 0.4398, 0.0228, 0.7818], ["O", 0.6681, 0.837, 0.6103], ["O", 0.4798, 0.3938, 0.8541], ["O", 0.5143, 0.1819, 0.9106], ["Sc", 0.519, 0.708, 0.9412], ["O", 0.0962, 0.2314, 0.766], ["Pr", 0.0803, 0.1369, 0.9379], ["O", 0.7294, 0.9036, 0.671], ["O", 0.004, 0.5253, 0.9657], ["Pr", 0.0167, 0.9728, 0.8646], ["O", 0.0013, 0.5081, 0.6112], ["O", 0.2579, 0.0582, 0.8325], ["O", 0.2943, 0.5894, 0.6674], ["O", 0.8665, 0.1548, 0.9669], ["O", 0.4572, 0.8759, 0.6966], ["Pr", 0.191, 0.2279, 0.7176], ["Sc", 0.6045, 0.2179, 0.7701], ["Sc", 0.8082, 0.3467, 0.6385], ["O", 0.5361, 0.8818, 0.8179], ["O", 0.8255, 0.6751, 0.6088], ["Sc", 0.1624, 0.4786, 0.6349], ["O", 0.6853, 0.3542, 0.8063], ["O", 0.7904, 0.788, 0.8505], ["O", 0.6712, 0.8388, 0.9657], ["O", 0.992, 0.445, 0.8594], ["O", 0.1656, 0.8304, 0.61], ["O", 0.5239, 0.5687, 0.7963], ["Pr", 0.8599, 0.2936, 0.8243], ["O", 0.2161, 0.6802, 0.7251], ["O", 0.0234, 0.0099, 0.6084], ["Sc", 0.1577, 0.9637, 0.6751], ["O", 0.9237, 0.0776, 0.896], ["Sc", 0.3494, 0.9269, 0.8201], ["Pr", 0.9792, 0.7337, 0.9378], ["O", 0.9454, 0.3653, 0.7382], ["Pr", 0.6537, 0.6733, 0.643], ["Pr", 0.7189, 0.1431, 0.9334], ["O", 0.4978, 0.4978, 0.6094], ["Pr", 0.3439, 0.9289, 0.9284], ["Sc", 0.6043, 0.9361, 0.7775], ["Pr", 0.2229, 0.2548, 0.8098], ["Pr", 0.3859, 0.2589, 0.6357], ["O", 0.2184, 0.4609, 0.807], ["O", 0.1123, 0.9482, 0.9077], ["Pr", 0.9395, 0.082, 0.6437], ["O", 0.9297, 0.0938, 0.7158], ["O", 0.5329, 0.8671, 0.9128], ["Pr", 0.3481, 0.9354, 0.7325], ["O", 0.7898, 0.6258, 0.9666], ["O", 0.4937, 0.0088, 0.6091], ["O", 0.3304, 0.6667, 0.9629], ["O", 0.3902, 0.9227, 0.8633], ["O", 0.9822, 0.9529, 0.966], ["O", 0.7087, 0.1559, 0.8598], ["O", 0.422, 0.7303, 0.7686], ["Sc", 0.4121, 0.496, 0.8802], ["O", 0.3554, 0.0574, 0.6599], ["Sc", 0.5382, 0.6412, 0.755], ["Pr", 0.5418, 0.3794, 0.942], ["Sc", 0.3851, 0.6578, 0.7035], ["Pr", 0.6762, 0.5626, 0.8267], ["Sc", 0.8943, 0.1704, 0.752], ["O", 0.141, 0.7597, 0.6672], ["Pr", 0.4942, 0.1762, 0.864], ["O", 0.5837, 0.6591, 0.7126], ["O", 0.1745, 0.328, 0.6107], ["O", 0.9462, 0.8502, 0.6611], ["Sc", 0.1257, 0.496, 0.9386], ["O", 0.631, 0.0729, 0.7415], ["O", 0.3153, 0.6549, 0.61], ["Pr", 0.6971, 0.0714, 0.6948], ["O", 0.1714, 0.9936, 0.7169], ["O", 0.7129, 0.8454, 0.7584], ["O", 0.4899, 0.5276, 0.967], ["O", 0.2293, 0.7195, 0.818], ["Pr", 0.6337, 0.4129, 0.7008], ["O", 0.5434, 0.5736, 0.9115], ["O", 0.167, 0.1637, 0.6692], ["Pr", 0.0076, 0.5471, 0.6956], ["O", 0.6876, 0.316, 0.9651], ["O", 0.5086, 0.0068, 0.9649], ["O", 0.2136, 0.4333, 0.8952]]}, "structure_after_r2scan": {"lattice_angstrom": [[9.228, 5.328, 0.0], [-9.228, 5.328, 0.0], [0.0, 0.0, 47.633]], "sites_fractional": [["Si", 0.0014, 0.5028, 0.5761], ["Si", 0.1651, 0.8311, 0.5764], ["Si", 0.0042, 0.999, 0.5754], ["Si", 0.1697, 0.3356, 0.5759], ["Si", 0.333, 0.6683, 0.5756], ["Si", 0.3344, 0.1652, 0.5664], ["Si", 0.4983, 0.5009, 0.5754], ["Si", 0.6693, 0.8351, 0.5771], ["Si", 0.5055, 0.0024, 0.5762], ["Si", 0.6676, 0.3314, 0.5766], ["Si", 0.8308, 0.6663, 0.5747], ["Si", 0.8349, 0.1688, 0.5768], ["C", 0.1667, 0.6675, 0.5621], ["C", 0.3336, 0.9977, 0.5624], ["C", 0.1681, 0.1687, 0.5616], ["C", 0.3332, 0.5011, 0.5622], ["C", 0.5018, 0.8338, 0.5629], ["C", 0.5018, 0.3341, 0.5622], ["C", 0.6649, 0.6666, 0.5622], ["C", 0.8367, 0.0022, 0.5633], ["C", 0.6694, 0.1678, 0.5623], ["C", 0.8331, 0.4993, 0.5627], ["C", 0.0005, 0.8324, 0.5621], ["C", 0.0024, 0.3352, 0.5632], ["Si", 0.166, 0.6663, 0.5228], ["Si", 0.3331, 0.9982, 0.5218], ["Si", 0.166, 0.1672, 0.5215], ["Si", 0.3332, 0.5009, 0.5227], ["Si", 0.501, 0.8333, 0.5232], ["Si", 0.5012, 0.3342, 0.5217], ["Si", 0.666, 0.6672, 0.5228], ["Si", 0.8332, 0.9999, 0.5233], ["Si", 0.6679, 0.1668, 0.5229], ["Si", 0.8338, 0.4995, 0.5229], ["Si", 0.9995, 0.8324, 0.5227], ["Si", 0.0005, 0.3341, 0.5231], ["C", 0.1667, 0.5, 0.5094], ["C", 0.3333, 0.8333, 0.5094], ["C", 0.1667, 1.0, 0.5094], ["C", 0.3333, 0.3333, 0.5094], ["C", 0.5, 0.6667, 0.5094], ["C", 0.5, 0.1667, 0.5094], ["C", 0.6667, 0.5, 0.5094], ["C", 0.8333, 0.8333, 0.5094], ["C", 0.6667, 1.0, 0.5094], ["C", 0.8333, 0.3333, 0.5094], ["C", 0.0, 0.6667, 0.5094], ["C", 0.0, 0.1667, 0.5094], ["Si", 0.1667, 0.5, 0.4696], ["Si", 0.3333, 0.8333, 0.4696], ["Si", 0.1667, 1.0, 0.4696], ["Si", 0.3333, 0.3333, 0.4696], ["Si", 0.5, 0.6667, 0.4696], ["Si", 0.5, 0.1667, 0.4696], ["Si", 0.6667, 0.5, 0.4696], ["Si", 0.8333, 0.8333, 0.4696], ["Si", 0.6667, 1.0, 0.4696], ["Si", 0.8333, 0.3333, 0.4696], ["Si", 0.0, 0.6667, 0.4696], ["Si", 0.0, 0.1667, 0.4696], ["C", 0.1667, 0.6667, 0.4564], ["C", 0.3333, 0.0, 0.4564], ["C", 0.1667, 0.1667, 0.4564], ["C", 0.3333, 0.5, 0.4564], ["C", 0.5, 0.8333, 0.4564], ["C", 0.5, 0.3333, 0.4564], ["C", 0.6667, 0.6667, 0.4564], ["C", 0.8333, 0.0, 0.4564], ["C", 0.6667, 0.1667, 0.4564], ["C", 0.8333, 0.5, 0.4564], ["C", 0.0, 0.8333, 0.4564], ["C", 0.0, 0.3333, 0.4564], ["Si", 0.1667, 0.6667, 0.4167], ["Si", 0.3333, 0.0, 0.4167], ["Si", 0.1667, 0.1667, 0.4167], ["Si", 0.3333, 0.5, 0.4167], ["Si", 0.5, 0.8333, 0.4167], ["Si", 0.5, 0.3333, 0.4167], ["Si", 0.6667, 0.6667, 0.4167], ["Si", 0.8333, 0.0, 0.4167], ["Si", 0.6667, 0.1667, 0.4167], ["Si", 0.8333, 0.5, 0.4167], ["Si", 0.0, 0.8333, 0.4167], ["Si", 0.0, 0.3333, 0.4167], ["C", 1.0, 0.5, 0.4036], ["C", 0.1667, 0.8333, 0.4036], ["C", 0.0, 0.0, 0.4036], ["C", 0.1667, 0.3333, 0.4036], ["C", 0.3333, 0.6667, 0.4036], ["C", 0.3333, 0.1667, 0.4036], ["C", 0.5, 0.5, 0.4036], ["C", 0.6667, 0.8333, 0.4036], ["C", 0.5, 1.0, 0.4036], ["C", 0.6667, 0.3333, 0.4036], ["C", 0.8333, 0.6667, 0.4036], ["C", 0.8333, 0.1667, 0.4036], ["Si", 1.0, 0.5, 0.3639], ["Si", 0.1667, 0.8333, 0.3639], ["Si", 0.0, 0.0, 0.3639], ["Si", 0.1667, 0.3333, 0.3639], ["Si", 0.3333, 0.6667, 0.3639], ["Si", 0.3333, 0.1667, 0.3639], ["Si", 0.5, 0.5, 0.3639], ["Si", 0.6667, 0.8333, 0.3639], ["Si", 0.5, 1.0, 0.3639], ["Si", 0.6667, 0.3333, 0.3639], ["Si", 0.8333, 0.6667, 0.3639], ["Si", 0.8333, 0.1667, 0.3639], ["C", 0.1667, 0.6667, 0.3506], ["C", 0.3333, 0.0, 0.3506], ["C", 0.1667, 0.1667, 0.3506], ["C", 0.3333, 0.5, 0.3506], ["C", 0.5, 0.8333, 0.3506], ["C", 0.5, 0.3333, 0.3506], ["C", 0.6667, 0.6667, 0.3506], ["C", 0.8333, 0.0, 0.3506], ["C", 0.6667, 0.1667, 0.3506], ["C", 0.8333, 0.5, 0.3506], ["C", 0.0, 0.8333, 0.3506], ["C", 0.0, 0.3333, 0.3506], ["H", 0.1667, 0.6667, 0.3282], ["H", 0.3333, 0.0, 0.3282], ["H", 0.1667, 0.1667, 0.3282], ["H", 0.3333, 0.5, 0.3282], ["H", 0.5, 0.8333, 0.3282], ["H", 0.5, 0.3333, 0.3282], ["H", 0.6667, 0.6667, 0.3282], ["H", 0.8333, 0.0, 0.3282], ["H", 0.6667, 0.1667, 0.3282], ["H", 0.8333, 0.5, 0.3282], ["H", 0.0, 0.8333, 0.3282], ["H", 0.0, 0.3333, 0.3282], ["Si", 0.9978, 0.5052, 0.0003], ["Si", 0.1689, 0.8361, 0.001], ["Si", 0.9938, 0.9888, 0.0003], ["Si", 0.1647, 0.3382, 0.999], ["Si", 0.3299, 0.6669, 0.9991], ["Si", 0.332, 0.1681, 0.9971], ["Si", 0.4957, 0.5086, 0.0012], ["Si", 0.6667, 0.8355, 0.0], ["Si", 0.4995, 0.0004, 0.9996], ["Si", 0.673, 0.3283, 1.0], ["Si", 0.8188, 0.6547, 0.0005], ["Si", 0.839, 0.1633, 0.001], ["C", 0.1672, 0.6688, 0.0133], ["C", 0.3346, 0.0048, 0.0128], ["C", 0.1634, 0.1658, 0.0108], ["C", 0.328, 0.5006, 0.0137], ["C", 0.4974, 0.8328, 0.0125], ["C", 0.5017, 0.3362, 0.0105], ["C", 0.6636, 0.6689, 0.0143], ["C", 0.8337, 0.9965, 0.0142], ["C", 0.6687, 0.1624, 0.0133], ["C", 0.8303, 0.4968, 0.0141], ["C", 0.9951, 0.8244, 0.013], ["C", 0.9996, 0.3368, 0.0129], ["Si", 0.1671, 0.667, 0.0528], ["Si", 0.3337, 0.0013, 0.0525], ["Si", 0.1662, 0.1666, 0.0518], ["Si", 0.3318, 0.5002, 0.053], ["Si", 0.4992, 0.8329, 0.0524], ["Si", 0.5003, 0.3337, 0.0519], ["Si", 0.6664, 0.6675, 0.0532], ["Si", 0.8331, 0.9989, 0.0532], ["Si", 0.6671, 0.1657, 0.0528], ["Si", 0.8329, 0.4993, 0.0531], ["Si", 0.9986, 0.8311, 0.0527], ["Si", 0.0002, 0.3343, 0.0526], ["C", 0.1667, 0.5, 0.066], ["C", 0.3333, 0.8333, 0.066], ["C", 0.1667, 1.0, 0.066], ["C", 0.3333, 0.3333, 0.066], ["C", 0.5, 0.6667, 0.066], ["C", 0.5, 0.1667, 0.066], ["C", 0.6667, 0.5, 0.066], ["C", 0.8333, 0.8333, 0.066], ["C", 0.6667, 1.0, 0.066], ["C", 0.8333, 0.3333, 0.066], ["C", 0.0, 0.6667, 0.066], ["C", 0.0, 0.1667, 0.066], ["Si", 0.1667, 0.5, 0.1057], ["Si", 0.3333, 0.8333, 0.1057], ["Si", 0.1667, 1.0, 0.1057], ["Si", 0.3333, 0.3333, 0.1057], ["Si", 0.5, 0.6667, 0.1057], ["Si", 0.5, 0.1667, 0.1057], ["Si", 0.6667, 0.5, 0.1057], ["Si", 0.8333, 0.8333, 0.1057], ["Si", 0.6667, 1.0, 0.1057], ["Si", 0.8333, 0.3333, 0.1057], ["Si", 0.0, 0.6667, 0.1057], ["Si", 0.0, 0.1667, 0.1057], ["C", 0.1667, 0.6667, 0.119], ["C", 0.3333, 0.0, 0.119], ["C", 0.1667, 0.1667, 0.119], ["C", 0.3333, 0.5, 0.119], ["C", 0.5, 0.8333, 0.119], ["C", 0.5, 0.3333, 0.119], ["C", 0.6667, 0.6667, 0.119], ["C", 0.8333, 0.0, 0.119], ["C", 0.6667, 0.1667, 0.119], ["C", 0.8333, 0.5, 0.119], ["C", 0.0, 0.8333, 0.119], ["C", 0.0, 0.3333, 0.119], ["Si", 0.1667, 0.6667, 0.1586], ["Si", 0.3333, 0.0, 0.1586], ["Si", 0.1667, 0.1667, 0.1586], ["Si", 0.3333, 0.5, 0.1586], ["Si", 0.5, 0.8333, 0.1586], ["Si", 0.5, 0.3333, 0.1586], ["Si", 0.6667, 0.6667, 0.1586], ["Si", 0.8333, 0.0, 0.1586], ["Si", 0.6667, 0.1667, 0.1586], ["Si", 0.8333, 0.5, 0.1586], ["Si", 0.0, 0.8333, 0.1586], ["Si", 0.0, 0.3333, 0.1586], ["C", 1.0, 0.5, 0.1717], ["C", 0.1667, 0.8333, 0.1717], ["C", 0.0, 0.0, 0.1717], ["C", 0.1667, 0.3333, 0.1717], ["C", 0.3333, 0.6667, 0.1717], ["C", 0.3333, 0.1667, 0.1717], ["C", 0.5, 0.5, 0.1717], ["C", 0.6667, 0.8333, 0.1717], ["C", 0.5, 1.0, 0.1717], ["C", 0.6667, 0.3333, 0.1717], ["C", 0.8333, 0.6667, 0.1717], ["C", 0.8333, 0.1667, 0.1717], ["Si", 1.0, 0.5, 0.2114], ["Si", 0.1667, 0.8333, 0.2114], ["Si", 0.0, 0.0, 0.2114], ["Si", 0.1667, 0.3333, 0.2114], ["Si", 0.3333, 0.6667, 0.2114], ["Si", 0.3333, 0.1667, 0.2114], ["Si", 0.5, 0.5, 0.2114], ["Si", 0.6667, 0.8333, 0.2114], ["Si", 0.5, 1.0, 0.2114], ["Si", 0.6667, 0.3333, 0.2114], ["Si", 0.8333, 0.6667, 0.2114], ["Si", 0.8333, 0.1667, 0.2114], ["C", 0.1667, 0.6667, 0.2247], ["C", 0.3333, 0.0, 0.2247], ["C", 0.1667, 0.1667, 0.2247], ["C", 0.3333, 0.5, 0.2247], ["C", 0.5, 0.8333, 0.2247], ["C", 0.5, 0.3333, 0.2247], ["C", 0.6667, 0.6667, 0.2247], ["C", 0.8333, 0.0, 0.2247], ["C", 0.6667, 0.1667, 0.2247], ["C", 0.8333, 0.5, 0.2247], ["C", 0.0, 0.8333, 0.2247], ["C", 0.0, 0.3333, 0.2247], ["H", 0.1667, 0.6667, 0.2471], ["H", 0.3333, 0.0, 0.2471], ["H", 0.1667, 0.1667, 0.2471], ["H", 0.3333, 0.5, 0.2471], ["H", 0.5, 0.8333, 0.2471], ["H", 0.5, 0.3333, 0.2471], ["H", 0.6667, 0.6667, 0.2471], ["H", 0.8333, 0.0, 0.2471], ["H", 0.6667, 0.1667, 0.2471], ["H", 0.8333, 0.5, 0.2471], ["H", 0.0, 0.8333, 0.2471], ["H", 0.0, 0.3333, 0.2471], ["O", 0.4926, 0.423, 0.6678], ["O", 0.1786, 0.8504, 0.9667], ["O", 0.1512, 0.6988, 0.9171], ["O", 0.1635, 0.3551, 0.9642], ["Pr", 0.3743, 0.856, 0.6442], ["Pr", 0.2017, 0.6603, 0.8732], ["O", 0.7751, 0.1381, 0.7924], ["Pr", 0.8277, 0.7971, 0.7077], ["Sc", 0.967, 0.2896, 0.882], ["O", 0.8085, 0.5696, 0.7144], ["O", 0.8319, 0.513, 0.6577], ["Pr", 0.1599, 0.4837, 0.7581], ["O", 0.4146, 0.6433, 0.8538], ["O", 0.7058, 0.2188, 0.6733], ["O", 0.5121, 0.2028, 0.7351], ["O", 0.8409, 0.1806, 0.6112], ["O", 0.0576, 0.2234, 0.8485], ["O", 0.948, 0.3255, 0.9218], ["Sc", 0.3399, 0.6599, 0.8134], ["O", 0.6606, 0.3285, 0.6104], ["Pr", 0.6247, 0.9221, 0.868], ["O", 0.3371, 0.1771, 0.962], ["O", 0.0054, 0.372, 0.6604], ["Sc", 0.9846, 0.691, 0.6355], ["O", 0.332, 0.4714, 0.7311], ["O", 0.439, 0.0258, 0.7849], ["O", 0.681, 0.8381, 0.6112], ["O", 0.4661, 0.3992, 0.853], ["O", 0.5301, 0.2063, 0.9105], ["Sc", 0.51, 0.7099, 0.9416], ["O", 0.1011, 0.2286, 0.7674], ["Pr", 0.0447, 0.1422, 0.9372], ["O", 0.7203, 0.875, 0.6714], ["O", 0.0013, 0.5288, 0.9663], ["Pr", 0.0088, 0.9914, 0.8652], ["O", 0.003, 0.5067, 0.6113], ["O", 0.2288, 0.0668, 0.8307], ["O", 0.3284, 0.6035, 0.6643], ["O", 0.8588, 0.15, 0.9674], ["O", 0.4451, 0.8777, 0.6966], ["Pr", 0.1726, 0.196, 0.7189], ["Sc", 0.6114, 0.2033, 0.7715], ["Sc", 0.8112, 0.3312, 0.6374], ["O", 0.5053, 0.8725, 0.8223], ["O", 0.827, 0.6688, 0.6088], ["Sc", 0.173, 0.4873, 0.6345], ["O", 0.6848, 0.3556, 0.8043], ["O", 0.7716, 0.8165, 0.8517], ["O", 0.6661, 0.8397, 0.9656], ["O", 0.9813, 0.4708, 0.8632], ["O", 0.1654, 0.826, 0.6106], ["O", 0.4208, 0.51, 0.7966], ["Pr", 0.8861, 0.3447, 0.8223], ["O", 0.2088, 0.6606, 0.7234], ["O", 0.0343, 0.0131, 0.6088], ["Sc", 0.1551, 0.9496, 0.6745], ["O", 0.8828, 0.0713, 0.8958], ["Sc", 0.3319, 0.9463, 0.8236], ["Pr", 0.9806, 0.7541, 0.9399], ["O", 0.9352, 0.3351, 0.7369], ["Pr", 0.6509, 0.6522, 0.6415], ["Pr", 0.7056, 0.1412, 0.9348], ["O", 0.4915, 0.4865, 0.6093], ["Pr", 0.3384, 0.9582, 0.9288], ["Sc", 0.6026, 0.9221, 0.786], ["Pr", 0.2258, 0.2788, 0.8135], ["Pr", 0.3461, 0.2572, 0.6364], ["O", 0.1413, 0.4628, 0.8067], ["O", 0.101, 0.9693, 0.9085], ["Pr", 0.914, 0.0508, 0.642], ["O", 0.9136, 0.0459, 0.7229], ["O", 0.5183, 0.8756, 0.9129], ["Pr", 0.3486, 0.923, 0.7366], ["O", 0.7844, 0.6239, 0.9666], ["O", 0.5024, 0.0062, 0.6095], ["O", 0.3246, 0.6637, 0.9638], ["O", 0.4015, 0.9714, 0.8644], ["O", 0.9825, 0.9585, 0.9662], ["O", 0.7423, 0.1893, 0.8616], ["O", 0.3985, 0.73, 0.7706], ["Sc", 0.395, 0.4934, 0.8814], ["O", 0.3478, 0.0621, 0.6578], ["Sc", 0.5105, 0.6278, 0.7594], ["Pr", 0.5474, 0.3908, 0.9436], ["Sc", 0.3869, 0.6607, 0.7029], ["Pr", 0.6304, 0.6112, 0.8252], ["Sc", 0.8874, 0.1518, 0.7562], ["O", 0.1363, 0.7427, 0.6667], ["Pr", 0.5349, 0.2183, 0.8639], ["O", 0.5905, 0.7273, 0.7216], ["O", 0.1779, 0.3307, 0.6108], ["O", 0.9387, 0.8284, 0.6614], ["Sc", 0.1258, 0.5034, 0.9395], ["O", 0.6442, 0.0359, 0.7476], ["O", 0.3195, 0.6608, 0.6098], ["Pr", 0.6895, 0.0328, 0.7], ["O", 0.17, 0.9738, 0.717], ["O", 0.6697, 0.7716, 0.7846], ["O", 0.486, 0.5329, 0.9675], ["O", 0.2069, 0.7385, 0.8248], ["Pr", 0.6206, 0.3557, 0.695], ["O", 0.5319, 0.5737, 0.9118], ["O", 0.1405, 0.1428, 0.6705], ["Pr", 0.9946, 0.5292, 0.6951], ["O", 0.6866, 0.3155, 0.9656], ["O", 0.5021, 0.0069, 0.9652], ["O", 0.2043, 0.4548, 0.897]]}, "definitions": "The barrier for holes is the channel's valence edge less the insulator's, and that for electrons is the insulator's conduction edge less the channel's. By our own rule, the glass's valence edge passes over one filled level for every 20 anions, which in oxides usually puts it 0.2 to 0.7 eV under the highest, and with nitrogen can put it further. Its conduction edge passes over up to as many empty levels that are spread over fewer than ten atoms.", "run_times": ["r²SCAN and HSE06 on the channel's crystal in our DFT code (8 atoms): 8 s on 16 vCPUs (Intel Xeon).", "melt, quench and vibrations of the glass with PET-MAD, 6 runs (100 atoms): 1,997 to 2,659 s each on 4 vCPUs (AMD EPYC).", "r²SCAN relaxation of the glass in our DFT code, 6 runs (100 atoms): 139 to 370 s each on 16 vCPUs (AMD EPYC, Intel Xeon).", "levels of the glass in our DFT code, once with HSE06 and twice with dielectric-dependent PBE0, 6 runs (100 atoms): 253 to 613 s each on 16 vCPUs (AMD EPYC, Intel Xeon).", "melt and quench of the insulator on the channel with PET-MAD, 10 runs (275 atoms): 753 to 2,387 s each on 16 vCPUs (AMD EPYC, Intel Xeon).", "r²SCAN relaxation of the stack in our DFT code, 10 runs (371 atoms): 237 to 922 s each on 16 vCPUs (AMD EPYC, Intel Xeon)."]}